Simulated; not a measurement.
{"stack": "amorphous Al₂O₃ between Mo(110) electrodes with 6.2 more O per nm²", "model": "The clean cell has 259 atoms and an area of 112 Å², with sides of 10.3 and 10.9 Å. It repeats the electrode and the oxide with no vacuum, so it's a shorted capacitor with two interfaces, whose outer planes of metal are 19.3 Å apart. The electrode is 5 atomic planes of bcc Mo(110). It has r²SCAN's lattice. The oxide has 7 O atoms beyond its formula for each interface. So thin a glass lies partly in layers along the electrodes. The learned potential PET-MAD melted the oxide and cooled it over 19 ps to its bulk's density, with springs that kept the electrode whole and the layers from mixing. r²SCAN took one of 3 such stacks, in which less space charge was frozen than in the lowest, tried 14 local disturbances on it (none of the last round lowered it by over 0.06 eV), and relaxed its atoms and period. It is one model, and a real interface has many structures. A barrier comes from a straight line through the oxide's inner potentials, extended towards the metal, though in a glass they can bend. ", "method": "Plane-wave PAW DFT, with waves that fade out about a cutoff of 510 eV and end at 561, a shifted 2×2×1 k-mesh and 0.2 eV of Gaussian smearing, extrapolated to none. The meta-GGA r²SCAN relaxed all the atoms. The screened hybrid HSE06, the meta-GGA LAK and the GGA PBEsol are single points on its structures. Each functional's last run had a search for lower electronic states, and a free spin unless a note says otherwise. A hybrid gives the oxide the widest gap of these, and is the least suited to the metal. The edges of amorphous Al₂O₃ are the mean highest filled and lowest empty levels of 6 bulk cells of about 110 atoms. They lie in its bands' tails, lack spin–orbit coupling, and in HSE06 scatter by 0.16 and 0.10 eV. Learned potentials quenched those cells, which were picked from more for a low energy and a wide gap, and DFT relaxed them. The edges are lined up by the potential at the oxide's inner atoms, and followed along its slope to 2 Å from the metal's outer plane.", "known_errors": "Against 10 measured barriers for electrons, in stacks with stoichiometric interfaces, HSE06 was 1.34 eV off on average (42% of their size), mostly too low. That failed our check, as it did no better between like cases than predicting no change. Against 8 measured barriers for electrons, in stacks with oxidised interfaces, HSE06 was 0.80 eV off on average (25% of their size), mostly too low. That failed our check, as it did no better between like cases than predicting no change. A defect's shift of the barrier had the measured sign in 9 of 9 cases in HSE06, as a median over sites, though 7 of those medians were under 0.1 eV. No formation energy or size of a shift was checked.", "barriers_from_the_fermi_level_eV": {"interface 1": {"electrons": {"HSE06": 1.79, "LAK": 1.5, "r²SCAN": 1.46, "PBEsol": 1.01}, "holes": {"HSE06": 3.65, "LAK": 2.98, "r²SCAN": 2.92, "PBEsol": 2.6}}, "interface 2": {"electrons": {"HSE06": 1.72, "LAK": 1.44, "r²SCAN": 1.4, "PBEsol": 0.95}, "holes": {"HSE06": 3.72, "LAK": 3.04, "r²SCAN": 2.98, "PBEsol": 2.67}}}, "rise_of_an_electron's_energy_towards_interface_2_eV_per_nm": {"HSE06": {"amorphous Al₂O₃": -0.04}, "LAK": {"amorphous Al₂O₃": -0.04}, "r²SCAN": {"amorphous Al₂O₃": -0.04}, "PBEsol": {"amorphous Al₂O₃": -0.04}}, "bader_electrons_gained_by_the_electrode_per_nm2_of_interface": {"HSE06": -7.73, "LAK": -7.82, "r²SCAN": -7.59, "PBEsol": -7.19}, "states_at_the_fermi_level_per_eV_and_oxide_atom_by_distance_from_interface_1": {"HSE06": {"2 Å": 0.051, "5 Å": 0.003, "7 Å": 0.0, "10 Å": 0.0, "12 Å": 0.0, "15 Å": 0.001, "17 Å": 0.049}, "LAK": {"2 Å": 0.063, "5 Å": 0.004, "7 Å": 0.0, "10 Å": 0.0, "12 Å": 0.0, "15 Å": 0.001, "17 Å": 0.061}, "r²SCAN": {"2 Å": 0.069, "5 Å": 0.004, "7 Å": 0.0, "10 Å": 0.0, "12 Å": 0.0, "15 Å": 0.002, "17 Å": 0.067}, "PBEsol": {"2 Å": 0.081, "5 Å": 0.006, "7 Å": 0.0, "10 Å": 0.0, "12 Å": 0.0, "15 Å": 0.003, "17 Å": 0.08}}, "bonds_from_the_electrode_to_the_oxide_in_r²SCAN": {"interface 1": {"Mo–O": {"per_nm2": 30.3, "mean_angstrom": 2.19}}, "interface 2": {"Mo–O": {"per_nm2": 24.9, "mean_angstrom": 2.15}}}, "structure_in_r²SCAN": {"lattice_angstrom": [[10.33, 0.0, 0.0], [-0.961, 10.872, 0.0], [-0.3, -0.266, 28.168]], "atoms_angstrom": ["Mo 6.17 6.63 -0.20", "Mo 3.59 7.24 0.19", "Mo 0.98 7.80 -0.00", "Mo 6.51 3.82 0.01", "Mo 4.10 4.52 -0.00", "Mo 1.07 5.27 0.11", "Mo -1.52 5.82 0.04", "Mo 6.90 1.12 0.12", "Mo 4.27 1.67 0.11", "Mo 1.63 2.44 0.02", "Mo -0.94 2.97 0.03", "Mo 6.94 -1.67 -0.19", "Mo 4.40 -0.94 0.07", "Mo 1.80 -0.27 0.10", "Mo -0.66 0.53 -0.09", "Mo -0.69 -2.67 -0.28", "Mo 7.46 7.52 2.18", "Mo 4.85 8.17 2.20", "Mo 7.70 4.78 2.19", "Mo 5.08 5.44 2.25", "Mo 2.44 6.14 2.23", "Mo -0.21 6.88 2.23", "Mo 7.96 2.02 2.22", "Mo 5.33 2.72 2.26", "Mo 2.69 3.44 2.18", "Mo 0.02 4.08 2.26", "Mo 8.24 -0.70 2.14", "Mo 5.60 -0.05 2.26", "Mo 2.96 0.71 2.22", "Mo 0.31 1.39 2.26", "Mo 3.13 -2.00 2.28", "Mo 0.52 -1.31 2.13", "Mo 6.30 6.48 4.42", "Mo 3.65 7.17 4.46", "Mo 1.01 7.86 4.42", "Mo 6.55 3.74 4.47", "Mo 3.90 4.44 4.45", "Mo 1.24 5.15 4.46", "Mo -1.41 5.81 4.47", "Mo 6.82 1.04 4.47", "Mo 4.15 1.71 4.47", "Mo 1.50 2.41 4.46", "Mo -1.15 3.11 4.46", "Mo 7.02 -1.66 4.47", "Mo 4.40 -1.00 4.47", "Mo 1.73 -0.31 4.46", "Mo -0.91 0.37 4.42", "Mo -0.69 -2.33 4.44", "Mo 7.49 7.55 6.63", "Mo 4.87 8.12 6.71", "Mo 7.71 4.79 6.69", "Mo 5.07 5.42 6.63", "Mo 2.44 6.12 6.66", "Mo -0.23 6.85 6.72", "Mo 8.00 2.02 6.72", "Mo 5.39 2.68 6.69", "Mo 2.70 3.40 6.65", "Mo 0.03 4.10 6.71", "Mo 8.21 -0.64 6.75", "Mo 5.63 -0.07 6.79", "Mo 2.98 0.67 6.72", "Mo 0.30 1.41 6.67", "Mo 3.18 -2.04 6.72", "Mo 0.52 -1.30 6.62", "Mo 6.14 6.21 8.80", "Mo 3.57 7.10 9.07", "Mo 0.98 7.98 8.81", "Mo 6.64 3.58 8.93", "Mo 3.94 4.26 8.86", "Mo 1.35 5.12 8.86", "Mo -1.51 5.96 8.77", "Mo 6.87 1.10 9.16", "Mo 4.21 1.63 8.87", "Mo 1.58 2.36 8.90", "Mo -1.11 3.31 8.91", "Mo 7.00 -2.07 8.95", "Mo 4.51 -1.17 8.98", "Mo 1.86 -0.34 8.89", "Mo -0.65 0.49 8.88", "Mo -0.62 -2.11 8.91", "O 10.40 4.07 14.80", "O 2.17 10.35 19.89", "O -1.46 4.70 22.28", "Al 13.33 0.88 23.21", "O 3.86 4.81 17.91", "O 10.18 -1.75 17.00", "O 14.33 2.06 12.18", "Al 9.33 9.15 23.13", "O 0.96 2.31 16.22", "O 12.58 5.08 15.02", "O 3.90 7.70 16.34", "O -2.35 -5.88 26.81", "O 7.88 -0.31 21.93", "O 4.06 5.89 26.76", "Al 5.31 5.91 22.43", "Al 8.40 6.58 15.60", "O 0.44 8.20 12.10", "O 2.34 -1.58 16.81", "O 7.58 8.20 19.48", "O 4.92 6.63 20.75", "Al 12.06 3.21 14.76", "O 12.01 2.98 18.93", "Al 9.97 3.46 22.83", "O 12.33 0.81 21.82", "O 8.92 2.11 22.45", "O 8.56 -4.74 24.44", "Al 9.60 3.17 16.25", "O 11.74 2.73 12.89", "O 9.00 3.35 12.54", "Al -1.16 7.88 20.38", "Al 5.28 5.15 11.84", "Al 5.08 -0.61 24.95", "Al 10.56 6.53 11.38", "O 7.10 3.31 24.30", "O 2.56 4.32 24.87", "Al 1.12 -2.15 15.48", "O 6.60 11.19 19.30", "O 5.14 5.88 24.32", "Al 4.17 0.49 18.85", "Al 13.07 3.24 11.83", "O 3.92 -3.29 19.27", "Al 2.89 3.79 22.21", "Al 8.48 1.94 19.32", "Al 6.27 6.86 19.62", "Al 0.44 3.05 20.19", "Al 3.80 -1.86 15.87", "Al -2.77 -3.18 24.56", "Al 5.62 7.70 15.65", "O 2.04 5.48 20.03", "O 9.88 0.44 12.25", "Al 14.04 0.37 11.61", "Al 6.66 -0.38 17.91", "O 6.11 4.38 21.87", "Al 7.38 1.93 23.23", "Al 13.82 5.85 25.05", "Al 4.68 2.65 13.69", "O 15.48 -0.96 18.59", "O 3.66 2.57 23.23", "O 6.17 1.12 17.09", "Al 5.87 9.19 22.47", "O 3.37 2.47 14.88", "Al 12.34 8.82 12.82", "O -0.43 0.42 26.00", "O 4.65 -0.96 12.63", "Al -1.63 -6.58 20.94", "O -0.53 6.37 19.49", "O 8.01 8.91 12.32", "Al 3.38 9.10 20.16", "O 5.61 1.35 14.31", "O 10.03 4.99 10.13", "O 4.65 -0.40 15.58", "O 16.90 10.53 13.58", "O 5.08 -1.44 26.50", "O 5.71 -1.23 21.16", "O 5.55 3.37 16.09", "O 5.12 3.56 25.73", "Al 0.82 4.45 25.36", "O 3.44 5.48 22.41", "Al 5.57 4.95 17.23", "O 6.26 7.48 22.68", "Al 10.25 2.17 12.06", "O 11.10 -3.93 15.42", "O 7.29 1.46 11.48", "O 8.77 2.12 17.59", "O 8.11 -0.56 10.14", "O 4.59 5.70 10.26", "Al 3.56 6.69 17.77", "O 3.07 7.31 12.73", "Al 14.94 8.14 12.40", "Al 5.45 2.80 21.04", "Al 3.15 6.54 20.97", "O 9.51 9.61 14.28", "O 6.07 3.81 13.32", "Al 7.76 9.31 14.07", "Al 11.45 6.82 19.07", "Al 3.17 -2.34 23.34", "O -3.58 10.41 26.91", "Al 1.65 -3.62 25.21", "O 2.83 10.16 23.66", "O 7.98 3.04 15.43", "Al 8.49 -0.37 25.25", "O 12.04 6.40 17.43", "Al 2.97 4.16 19.25", "O 2.60 8.09 21.68", "O 10.67 3.48 26.86", "Al 11.83 -0.14 20.46", "O 1.10 3.54 21.80", "O 6.04 1.52 22.21", "O 6.02 -2.30 14.16", "O -0.35 1.43 20.33", "O 7.41 7.93 15.05", "Al 9.50 0.48 21.84", "O 12.96 1.13 10.22", "Al 8.68 5.24 18.49", "O 10.45 -1.06 21.28", "O 6.34 9.11 17.01", "Al 7.30 3.08 12.07", "Al 6.30 2.14 25.48", "Al 7.11 2.63 16.92", "O 0.14 3.01 24.41", "Al 8.17 -0.03 11.89", "Al 11.13 5.58 16.10", "O 4.85 1.13 25.29", "Al 4.68 1.46 15.97", "O 11.62 10.46 12.38", "O 11.48 0.33 18.62", "Al 1.74 1.71 17.66", "O 5.11 1.35 19.98", "O 6.85 -5.03 15.65", "O 8.15 5.35 14.41", "O 7.45 5.65 19.90", "O 10.65 8.55 19.43", "O 1.47 -2.32 23.87", "O 11.21 5.49 12.70", "O 6.53 4.20 10.96", "O 5.02 0.35 10.28", "Al 10.90 -1.08 12.48", "O 9.89 4.71 17.15", "O 3.48 1.37 17.47", "Al 11.51 -1.30 18.03", "Al 10.81 1.25 24.75", "Al 9.56 4.90 13.36", "O 2.69 -2.24 14.54", "O 6.31 -1.65 24.18", "Al 7.59 7.24 11.82", "Al 2.48 5.77 13.39", "O 8.92 6.20 12.15", "Al 6.48 0.39 20.80", "Al 3.54 2.66 25.17", "O 10.02 -3.35 22.18", "O 1.19 5.97 26.46", "O 7.16 2.73 20.29", "O 9.26 3.79 19.70", "O -2.79 -3.13 26.45", "Al 6.45 4.80 25.06", "Al -1.41 6.13 23.29", "O 2.97 2.64 26.96", "Al 7.79 8.35 17.68", "O 5.42 6.63 18.11", "O 7.12 4.23 17.80", "Al 4.77 10.44 14.09", "Al 5.81 15.19 14.92", "O 2.21 1.30 24.76", "O 3.80 3.51 20.65", "O 9.06 -4.22 17.32", "O 5.92 6.78 12.31", "O 7.49 7.40 10.05", "O 5.50 -2.38 10.54", "O 3.67 4.59 12.64", "O -0.04 2.16 10.29", "O 1.73 6.67 10.24", "O 2.32 3.85 10.26", "O 9.25 10.99 23.48", "O 7.30 2.31 26.94", "O 8.88 -1.89 24.33", "O 7.39 0.85 24.61", "O 0.59 -2.79 26.46", "O 2.51 7.29 24.60", "O 0.99 -5.09 24.28"]}, "run_times": ["relaxation with r²SCAN (259 atoms): 69 s on 16 vCPUs (AMD EPYC).", "single point with r²SCAN (259 atoms): 563 s on 16 vCPUs (AMD EPYC).", "single point with HSE06 (259 atoms): 155 s on one H200.", "single point with LAK (259 atoms): 894 s on 16 vCPUs (AMD EPYC).", "single point with PBEsol (259 atoms): 379 s on 16 vCPUs (AMD EPYC)."]}